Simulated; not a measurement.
{"formula": "Na2MnScS4", "space_group": "P2/m", "property": "relaxed structure and formation energy", "method": {"name": "r²SCAN", "program": "dft", "known_error": "On magnetic metals in our tests, it missed measured formation enthalpies by 0.08 eV per atom and volumes by 2% on average. Its competing phases and elements may have used any of our builds. Put on one zero, their energies agreed within 0.13 meV per atom in nine of ten, but about one magnetic run in fifty ended in another state."}, "notes": ["A learned potential took the relaxation's first steps, and DFT finished it. No distortion of lower symmetry was looked for, except any that an order of spins or orbitals brings, so the crystal may be unstable against one.", "The hull is built from a list of measured and predicted phases of these elements, in the same method. Most of those were relaxed by a learned potential and then loosely by DFT, which in a few left the potential's cell as it was.", "In our tests the cohesive energies of 22 transition metals missed by 0.4 eV per atom on average, and a compound carries its elements' errors in proportion.", "The states at the Fermi level are averaged over about 0.1 eV.", "A label such as Na1 counts that element's sites, in the structure's order.", "Our list of phases has no other structure of this formula, so none was compared.", "Without a U, r²SCAN can turn an insulating sulfide or selenide with moments into a metal, as r²SCAN did GaV₄S₈ in our tests, though most such metals had no gap in HSE06 either.", "r²SCAN can give a metal moments that are too large, or that the real one lacks, and can choose the wrong order."], "values": {"formation_energy_eV_per_atom": -1.549, "energy_above_hull_meV_per_atom": 33, "cohesive_energy_eV_per_atom": 4.2, "band_gap_eV": 0.0, "states_at_fermi_level_per_eV_per_atom": 0.18, "unenhanced_sommerfeld_coefficient_mJ_per_K2_per_mol_of_atoms": 0.42, "density_g_per_cm3": 2.95, "volume_Å3_per_atom": 19.3, "magnetic_order": "ferromagnetic", "kind_of_order_is_decided_in_this_method": true, "net_moment_μB_per_formula_unit": 4.0, "dimensions_of_bonding": 3, "is_polar": false, "nearest_neighbours_Å": {"Mn–S": 2.43, "Sc–S": 2.55, "Na–S": 2.79}, "neighbours": {"Na1": "6 S (2 at 2.79 and 4 at 2.83 Å) [NaS₆ octahedron, angles 79 to 101°]", "Na2": "6 S (4 at 2.86 and 2 at 2.90 Å) [NaS₆ octahedron, angles 81 to 99°]", "Mn": "6 S (2 at 2.43 and 4 at 2.55 Å) [MnS₆ octahedron, angles 86 to 94°]", "Sc": "6 S (2 at 2.55 and 4 at 2.59 Å) [ScS₆ octahedron, angles 85 to 95°]", "S1": "1 Sc at 2.55 Å, 2 Mn at 2.55 Å and 3 Na (1 at 2.79 and 2 at 2.86 Å)", "S2": "1 Mn at 2.43 Å, 2 Sc at 2.59 Å and 3 Na (2 at 2.83 and 1 at 2.90 Å)"}, "shortest_distances_of_other_pairs_Å": {"Na–Na": 3.67, "Mn–Sc": 3.67, "Mn–Mn": 3.73, "Sc–Sc": 3.73, "Na–Mn": 3.91, "Na–Sc": 3.91}, "lowest_mixture_of_other_formulas": [{"formula": "NaMnS2", "space_group": "Pmn2_1", "share_of_atoms": 0.5, "formation_energy_eV_per_atom": -1.146, "structure_is_by_analogy": true}, {"formula": "NaScS2", "space_group": "R-3m", "share_of_atoms": 0.5, "formation_energy_eV_per_atom": -2.018, "structure_is_from": "the Materials Project"}], "energy_above_that_mixture_meV_per_atom": 33}, "structure": {"cell": {"a": 6.318, "b": 3.725, "c": 6.878, "beta": 107.48}, "sites": [["Na", "1a", 0, 0, 0], ["Na", "1e", 0.5, 0.5, 0], ["Mn", "1f", 0, 0.5, 0.5], ["Sc", "1g", 0.5, 0, 0.5], ["S", "2m", 0.2331, 0, 0.7135], ["S", "2n", 0.2485, 0.5, 0.2896]], "relaxed_in": "r²SCAN", "before_relaxation": {"source": "a calculated one from the Alexandria database", "space_group": "P2/m", "cell": {"a": 6.329, "b": 3.725, "c": 6.939, "beta": 107.52}, "sites": [["Na", "1a", 0, 0, 0], ["Na", "1e", 0.5, 0.5, 0], ["Mn", "1f", 0, 0.5, 0.5], ["Sc", "1g", 0.5, 0, 0.5], ["S", "2m", 0.2296, 0, 0.7098], ["S", "2n", 0.2485, 0.5, 0.2905]]}}, "notes_on_the_results": {"notes": ["Through its 6 S, Na1 shares edges with 6 Na, 4 Mn and 2 Sc, and corners with 6 Sc. Through its 6 S, Na2 shares edges with 6 Na, 2 Mn and 4 Sc, and corners with 6 Mn. Through its 6 S, Mn shares edges with 6 Na, 2 Mn and 4 Sc, and corners with 6 Na. Through its 6 S, Sc shares edges with 6 Na, 4 Mn and 2 Sc, and corners with 6 Na.", "The formation energy is relative to bcc Na, antiferromagnetic δ-Mn (lower in r²SCAN than its usual form), hcp Sc (ferromagnetic in r²SCAN, unlike the real metal; the moments lower that metal by about 40 meV per Sc atom) and orthorhombic S₈.", "It has no gap, as the valence and conduction bands overlap, by at least 0.43 eV."]}, "run_times": {"relaxation_and_ground_state": ["The learned potential PET-OMat, first guess at the structure, which DFT may not use (8 atoms): 11 s on 4 vCPUs (Intel Xeon).", "r²SCAN single point, 2 runs (8 atoms, spin-polarised): 10 s (60 k-points) and 15 s (210 k-points, light settings) on 4 vCPUs (Intel Xeon).", "r²SCAN single point, 17 runs (spin-polarised): from 6 s to 31 s (both of those: 8 atoms, 240 k-points, light settings) on 16 vCPUs, summing to 3.8 min.", "r²SCAN relaxation (8 atoms, 240 k-points, spin-polarised, 6 steps): 17 s on 16 vCPUs (Intel Xeon).", "r²SCAN single point with band energies, 4 runs (8 atoms, 560 k-points, spin-polarised): from 11 s (bands at 401 k-points) to 19 s (bands at 30 k-points) on 16 vCPUs, summing to 58 s.", "Together these used 83 vCPU-minutes."]}}